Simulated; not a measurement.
{"formula": "Ba7Sc6Al2O19", "space_group": "P6_3/mmc", "property": "effective masses", "method": {"name": "r²SCAN without spin–orbit coupling or phonons, as the bare bands' conductivity masses, averaged over each edge's carriers at 300 K", "program": "The DFT code and BoltzTraP2 26.3.1", "known_error": "In our tests against HSE06 with spin–orbit coupling, r²SCAN's mean masses were 8% off for the electrons of 12 semiconductors and 13% off for the holes of nine, which were mostly too light."}, "notes": ["A carrier's mass is the harmonic mean over directions.", "The distance to the next band is the least at one k-point, among the states within 0.1 eV of the edge.", "Values are capped at 50 mₑ. A heavier mass is only rough, and the interpolation's noise can make it far too light.", "The remaining notes are on the crystal's structure and ground state.", "The gap in r²SCAN is typically 20 to 30% too narrow, by our tests."], "values": {"electron_mass_mₑ": 1.2, "electron_masses_by_direction_mₑ": {"in the ab plane": 0.8, "along c": 11}, "electron_density_of_states_mass_mₑ": 1.2, "effective_density_of_conduction_states_at_300_K_per_cm3": 3.2e+19, "conduction_bottom_at": "Γ", "distance_to_the_next_conduction_band_eV": 0.0, "hole_mass_mₑ": 2.0, "hole_masses_by_direction_mₑ": {"in the ab plane": 1.4, "along c": "over 50"}, "hole_density_of_states_mass_mₑ": 2.1, "effective_density_of_valence_states_at_300_K_per_cm3": 7.6e+19, "valence_top_at": "Γ", "distance_to_the_next_valence_band_eV": 0.0}, "structure": {"cell": {"a": 5.797, "c": 35.323}, "sites": [["Ba", "2b", 0, 0, 0.25], ["Ba", "4e", 0, 0, 0.0535], ["Ba", "4f", "1/3", "2/3", 0.107], ["Ba", "4f", "1/3", "2/3", 0.6723], ["Sc", "4e", 0, 0, 0.1483], ["Sc", "4f", "1/3", "2/3", 0.0052], ["Sc", "4f", "1/3", "2/3", 0.5787], ["Al", "4f", "1/3", "2/3", 0.2011], ["O", "2c", "1/3", "2/3", 0.25], ["O", "12k", 0.166, 0.332, 0.6123], ["O", "12k", 0.1684, 0.3368, 0.1848], ["O", "12k", 0.4952, 0.9904, 0.5381]], "relaxed_in": "r²SCAN", "starting_structure": "a calculated one from the Materials Project"}, "ground_state": {"method": "r²SCAN", "program": "dft", "energy_above_hull_meV_per_atom": 0, "magnetic_order": "none"}, "notes_on_the_results": {"notes": ["Holes, whose edge lies at Γ: 1.36 mₑ in the ab plane and 64 along c, with a harmonic mean of 2.01. Their density-of-states mass, with all bands and valleys, is 2.10 mₑ. Two bands meet at the edge."]}, "run_times": {"this_property": ["r²SCAN single point with band energies, 4 runs (68 atoms, 16 k-points): from 35 s (bands at 16 k-points) to 6.0 min (bands at 320 k-points) on 16 vCPUs (AMD EPYC), summing to 13 min.", "BoltzTraP2, band interpolation and Boltzmann transport (68 atoms, 22 bands, 20 irreducible k-points): 6 s on 4 vCPUs (Intel Xeon).", "Together these used 3.5 vCPU-hours."]}}